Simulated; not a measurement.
{"formula": "BiB3O6", "space_group": "P2_1/c", "property": "infrared spectrum", "method": {"name": "r²SCAN, from the harmonic vibrations at Γ and the Born charges", "program": "dft", "known_error": "In our tests of r²SCAN on 200 measured infrared and Raman lines of 41 crystals, half of the frequencies were within 1.6% and nine in ten within 7%, soft ones worst, but no intensity was compared with a measurement."}, "notes": ["By symmetry, the optical modes are 30Ag + 30Bg, seen in Raman spectra alone; and 29Au + 28Bu, seen in infrared spectra alone.", "Only a few kinds of bond are examined in naming a mode's motion, so it may also stretch others.", "The lines are at their harmonic, transverse frequencies. Stability away from Γ wasn't calculated. Intensities are areas, averaged over directions and for a mole of the formula as it's written. A relative one has the largest as 100, and is null where symmetry forbids the line. Brackets give the direction of the field that is absorbed. Only the main shares of the kinetic energy are given.", "The values leave out spin–orbit coupling.", "The remaining notes are on the crystal's structure and ground state.", "With spin–orbit coupling a gap in r²SCAN is usually too narrow, so it needn't be nearer the real one than the gap without."], "caution": "Some of these results are doubtful; see the notes after them.", "values": {"infrared_active_lines": 57, "strongest_line_cm-1": 1355, "its_intensity_km_per_mol": 1330, "total_intensity_km_per_mol": 10347, "highest_polar_longitudinal_frequency_cm-1": 1453, "lines": [{"frequency_cm-1": 51, "symmetry": "Au (∥ b)", "relative_intensity": 0, "raman_active": false, "kinetic_energy": "Bi 88%"}, {"frequency_cm-1": 57, "symmetry": "Bu (⊥ b)", "relative_intensity": 0, "raman_active": false, "kinetic_energy": "Bi 95%"}, {"frequency_cm-1": 61, "symmetry": "Ag", "relative_intensity": null, "raman_active": true, "kinetic_energy": "Bi 95%"}, {"frequency_cm-1": 64, "symmetry": "Bg", "relative_intensity": null, "raman_active": true, "kinetic_energy": "Bi 97%"}, {"frequency_cm-1": 83, "symmetry": "Bg", "relative_intensity": null, "raman_active": true, "kinetic_energy": "Bi 89%"}, {"frequency_cm-1": 86, "symmetry": "Ag", "relative_intensity": null, "raman_active": true, "kinetic_energy": "Bi 66%, O 26%"}, {"frequency_cm-1": 91, "symmetry": "Au (∥ b)", "relative_intensity": 10, "raman_active": false, "kinetic_energy": "Bi 66%, O 27%"}, {"frequency_cm-1": 93, "symmetry": "Ag", "relative_intensity": null, "raman_active": true, "kinetic_energy": "Bi 83%"}, {"frequency_cm-1": 107, "symmetry": "Ag", "relative_intensity": null, "raman_active": true, "kinetic_energy": "O 58%, Bi 26%, B 16%"}, {"frequency_cm-1": 107, "symmetry": "Bu (⊥ b)", "relative_intensity": 15, "raman_active": false, "kinetic_energy": "O 49%, Bi 36%, B 15%"}, {"frequency_cm-1": 109, "symmetry": "Bg", "relative_intensity": null, "raman_active": true, "kinetic_energy": "Bi 69%, O 23%"}, {"frequency_cm-1": 114, "symmetry": "Au (∥ b)", "relative_intensity": 15, "raman_active": false, "kinetic_energy": "Bi 48%, O 41%"}, {"frequency_cm-1": 130, "symmetry": "Bg", "relative_intensity": null, "raman_active": true, "kinetic_energy": "O 51%, Bi 31%, B 18%"}, {"frequency_cm-1": 157, "symmetry": "Au (∥ b)", "relative_intensity": 0, "raman_active": false, "kinetic_energy": "O 63%, Bi 22%, B 15%"}, {"frequency_cm-1": 158, "symmetry": "Bu (⊥ b)", "relative_intensity": 10, "raman_active": false, "kinetic_energy": "O 72%, Bi 18%"}, {"frequency_cm-1": 161, "symmetry": "Ag", "relative_intensity": null, "raman_active": true, "kinetic_energy": "O 63%, Bi 22%, B 15%"}, {"frequency_cm-1": 168, "symmetry": "Bg", "relative_intensity": null, "raman_active": true, "kinetic_energy": "O 83%"}, {"frequency_cm-1": 180, "symmetry": "Bu (⊥ b)", "relative_intensity": 4, "raman_active": false, "kinetic_energy": "O 74%"}, {"frequency_cm-1": 190, "symmetry": "Bu (⊥ b)", "relative_intensity": 2, "raman_active": false, "kinetic_energy": "O 85%"}, {"frequency_cm-1": 194, "symmetry": "Bg", "relative_intensity": null, "raman_active": true, "kinetic_energy": "O 84%"}, {"frequency_cm-1": 203, "symmetry": "Ag", "relative_intensity": null, "raman_active": true, "kinetic_energy": "O 80%, B 17%"}, {"frequency_cm-1": 210, "symmetry": "Bg", "relative_intensity": null, "raman_active": true, "kinetic_energy": "O 83%, B 16%"}, {"frequency_cm-1": 215, "symmetry": "Au (∥ b)", "relative_intensity": 0, "raman_active": false, "kinetic_energy": "O 91%"}, {"frequency_cm-1": 218, "symmetry": "Au (∥ b)", "relative_intensity": 5, "raman_active": false, "kinetic_energy": "O 93%"}, {"frequency_cm-1": 222, "symmetry": "Ag", "relative_intensity": null, "raman_active": true, "kinetic_energy": "O 95%"}, {"frequency_cm-1": 239, "symmetry": "Bu (⊥ b)", "relative_intensity": 2, "raman_active": false, "kinetic_energy": "O 88%"}, {"frequency_cm-1": 241, "symmetry": "Au (∥ b)", "relative_intensity": 0, "raman_active": false, "kinetic_energy": "O 78%, B 16%"}, {"frequency_cm-1": 250, "symmetry": "Au (∥ b)", "relative_intensity": 0, "raman_active": false, "kinetic_energy": "O 87%"}, {"frequency_cm-1": 252, "symmetry": "Ag", "relative_intensity": null, "raman_active": true, "kinetic_energy": "O 85%"}, {"frequency_cm-1": 264, "symmetry": "Bg", "relative_intensity": null, "raman_active": true, "kinetic_energy": "O 88%"}, {"frequency_cm-1": 275, "symmetry": "Ag", "relative_intensity": null, "raman_active": true, "kinetic_energy": "O 87%"}, {"frequency_cm-1": 320, "symmetry": "Bu (⊥ b)", "relative_intensity": 4, "raman_active": false, "kinetic_energy": "O 92%"}, {"frequency_cm-1": 322, "symmetry": "Bg", "relative_intensity": null, "raman_active": true, "kinetic_energy": "O 89%"}, {"frequency_cm-1": 330, "symmetry": "Bu (⊥ b)", "relative_intensity": 9, "raman_active": false, "kinetic_energy": "O 91%"}, {"frequency_cm-1": 351, "symmetry": "Au (∥ b)", "relative_intensity": 0, "raman_active": false, "kinetic_energy": "O 93%"}, {"frequency_cm-1": 370, "symmetry": "Bg", "relative_intensity": null, "raman_active": true, "kinetic_energy": "O 94%"}, {"frequency_cm-1": 377, "symmetry": "Ag", "relative_intensity": null, "raman_active": true, "kinetic_energy": "O 94%"}, {"frequency_cm-1": 383, "symmetry": "Bg", "relative_intensity": null, "raman_active": true, "kinetic_energy": "O 89%"}, {"frequency_cm-1": 387, "symmetry": "Ag", "relative_intensity": null, "raman_active": true, "kinetic_energy": "O 93%"}, {"frequency_cm-1": 392, "symmetry": "Bu (⊥ b)", "relative_intensity": 0, "raman_active": false, "kinetic_energy": "O 93%"}, {"frequency_cm-1": 395, "symmetry": "Au (∥ b)", "relative_intensity": 3, "raman_active": false, "kinetic_energy": "O 91%"}, {"frequency_cm-1": 405, "symmetry": "Bg", "relative_intensity": null, "raman_active": true, "kinetic_energy": "O 90%"}, {"frequency_cm-1": 422, "symmetry": "Bu (⊥ b)", "relative_intensity": 2, "raman_active": false, "kinetic_energy": "O 87%"}, {"frequency_cm-1": 452, "symmetry": "Au (∥ b)", "relative_intensity": 9, "raman_active": false, "kinetic_energy": "O 91%"}, {"frequency_cm-1": 473, "symmetry": "Ag", "relative_intensity": null, "raman_active": true, "kinetic_energy": "O 91%"}, {"frequency_cm-1": 474, "symmetry": "Bu (⊥ b)", "relative_intensity": 0, "raman_active": false, "kinetic_energy": "O 89%"}, {"frequency_cm-1": 491, "symmetry": "Bg", "relative_intensity": null, "raman_active": true, "kinetic_energy": "O 84%, B 15%"}, {"frequency_cm-1": 492, "symmetry": "Ag", "relative_intensity": null, "raman_active": true, "kinetic_energy": "O 88%"}, {"frequency_cm-1": 494, "symmetry": "Au (∥ b)", "relative_intensity": 0, "raman_active": false, "kinetic_energy": "O 83%, B 17%"}, {"frequency_cm-1": 501, "symmetry": "Bu (⊥ b)", "relative_intensity": 0, "raman_active": false, "kinetic_energy": "O 72%, B 28%"}, {"frequency_cm-1": 501, "symmetry": "Bg", "relative_intensity": null, "raman_active": true, "kinetic_energy": "O 85%"}, {"frequency_cm-1": 524, "symmetry": "Au (∥ b)", "relative_intensity": 1, "raman_active": false, "kinetic_energy": "O 77%, B 23%"}, {"frequency_cm-1": 530, "symmetry": "Ag", "relative_intensity": null, "raman_active": true, "kinetic_energy": "O 78%, B 22%"}, {"frequency_cm-1": 533, "symmetry": "Ag", "relative_intensity": null, "raman_active": true, "kinetic_energy": "O 77%, B 22%"}, {"frequency_cm-1": 536, "symmetry": "Au (∥ b)", "relative_intensity": 0, "raman_active": false, "kinetic_energy": "O 77%, B 22%"}, {"frequency_cm-1": 574, "symmetry": "Bu (⊥ b)", "relative_intensity": 1, "raman_active": false, "kinetic_energy": "O 73%, B 27%"}, {"frequency_cm-1": 581, "symmetry": "Bg", "relative_intensity": null, "raman_active": true, "kinetic_energy": "O 70%, B 30%"}, {"frequency_cm-1": 619, "symmetry": "Ag", "relative_intensity": null, "raman_active": true, "kinetic_energy": "O 62%, B 38%"}, {"frequency_cm-1": 621, "symmetry": "Bg", "relative_intensity": null, "raman_active": true, "kinetic_energy": "O 66%, B 34%"}, {"frequency_cm-1": 623, "symmetry": "Bu (⊥ b)", "relative_intensity": 12, "raman_active": false, "kinetic_energy": "O 71%, B 29%"}, {"frequency_cm-1": 627, "symmetry": "Au (∥ b)", "relative_intensity": 0, "raman_active": false, "kinetic_energy": "O 64%, B 36%"}, {"frequency_cm-1": 642, "symmetry": "Bu (⊥ b)", "relative_intensity": 5, "raman_active": false, "kinetic_energy": "O 72%, B 28%"}, {"frequency_cm-1": 645, "symmetry": "Au (∥ b)", "relative_intensity": 0, "raman_active": false, "kinetic_energy": "O 75%, B 25%"}, {"frequency_cm-1": 648, "symmetry": "Bg", "relative_intensity": null, "raman_active": true, "kinetic_energy": "O 74%, B 26%"}, {"frequency_cm-1": 650, "symmetry": "Ag", "relative_intensity": null, "raman_active": true, "kinetic_energy": "O 76%, B 24%"}, {"frequency_cm-1": 695, "symmetry": "Au (∥ b)", "relative_intensity": 0, "raman_active": false, "kinetic_energy": "O 76%, B 24%"}, {"frequency_cm-1": 703, "symmetry": "Ag", "relative_intensity": null, "raman_active": true, "kinetic_energy": "O 64%, B 36%"}, {"frequency_cm-1": 708, "symmetry": "Au (∥ b)", "relative_intensity": 0, "raman_active": false, "kinetic_energy": "O 61%, B 39%"}, {"frequency_cm-1": 709, "symmetry": "Ag", "relative_intensity": null, "raman_active": true, "kinetic_energy": "O 73%, B 27%"}, {"frequency_cm-1": 710, "symmetry": "Bu (⊥ b)", "relative_intensity": 16, "raman_active": false, "kinetic_energy": "O 85%"}, {"frequency_cm-1": 714, "symmetry": "Bg", "relative_intensity": null, "raman_active": true, "kinetic_energy": "O 88%"}, {"frequency_cm-1": 730, "symmetry": "Bg", "relative_intensity": null, "raman_active": true, "kinetic_energy": "B 52%, O 48%"}, {"frequency_cm-1": 731, "symmetry": "Bu (⊥ b)", "relative_intensity": 3, "raman_active": false, "kinetic_energy": "B 51%, O 49%"}, {"frequency_cm-1": 759, "symmetry": "Au (∥ b)", "relative_intensity": 0, "raman_active": false, "kinetic_energy": "O 84%, B 16%"}, {"frequency_cm-1": 762, "symmetry": "Bu (⊥ b)", "relative_intensity": 6, "raman_active": false, "kinetic_energy": "O 94%"}, {"frequency_cm-1": 763, "symmetry": "Ag", "relative_intensity": null, "raman_active": true, "kinetic_energy": "O 86%"}, {"frequency_cm-1": 764, "symmetry": "Bg", "relative_intensity": null, "raman_active": true, "kinetic_energy": "O 96%"}, {"frequency_cm-1": 857, "symmetry": "Bg", "relative_intensity": null, "raman_active": true, "kinetic_energy": "O 69%, B 31%"}, {"frequency_cm-1": 858, "symmetry": "Bu (⊥ b)", "relative_intensity": 8, "raman_active": false, "kinetic_energy": "O 66%, B 34%"}, {"frequency_cm-1": 867, "symmetry": "Ag", "relative_intensity": null, "raman_active": true, "kinetic_energy": "O 68%, B 32%", "motion": "stretches B–O"}, {"frequency_cm-1": 879, "symmetry": "Au (∥ b)", "relative_intensity": 16, "raman_active": false, "kinetic_energy": "O 62%, B 37%", "motion": "stretches B–O"}, {"frequency_cm-1": 887, "symmetry": "Bu (⊥ b)", "relative_intensity": 83, "raman_active": false, "kinetic_energy": "B 57%, O 43%", "motion": "stretches B–O"}, {"frequency_cm-1": 893, "symmetry": "Au (∥ b)", "relative_intensity": 5, "raman_active": false, "kinetic_energy": "B 56%, O 44%", "motion": "stretches B–O"}, {"frequency_cm-1": 893, "symmetry": "Ag", "relative_intensity": null, "raman_active": true, "kinetic_energy": "B 62%, O 38%", "motion": "stretches B–O"}, {"frequency_cm-1": 909, "symmetry": "Bu (⊥ b)", "relative_intensity": 66, "raman_active": false, "kinetic_energy": "B 61%, O 39%", "motion": "stretches B–O"}, {"frequency_cm-1": 912, "symmetry": "Bg", "relative_intensity": null, "raman_active": true, "kinetic_energy": "B 62%, O 38%", "motion": "stretches B–O"}, {"frequency_cm-1": 929, "symmetry": "Bg", "relative_intensity": null, "raman_active": true, "kinetic_energy": "B 60%, O 40%", "motion": "stretches B–O"}, {"frequency_cm-1": 931, "symmetry": "Ag", "relative_intensity": null, "raman_active": true, "kinetic_energy": "B 61%, O 39%", "motion": "stretches B–O"}, {"frequency_cm-1": 937, "symmetry": "Au (∥ b)", "relative_intensity": 14, "raman_active": false, "kinetic_energy": "B 51%, O 49%", "motion": "stretches B–O"}, {"frequency_cm-1": 941, "symmetry": "Au (∥ b)", "relative_intensity": 5, "raman_active": false, "kinetic_energy": "B 56%, O 44%", "motion": "stretches B–O"}, {"frequency_cm-1": 941, "symmetry": "Bg", "relative_intensity": null, "raman_active": true, "kinetic_energy": "O 54%, B 46%", "motion": "stretches B–O"}, {"frequency_cm-1": 942, "symmetry": "Ag", "relative_intensity": null, "raman_active": true, "kinetic_energy": "B 55%, O 45%", "motion": "stretches B–O"}, {"frequency_cm-1": 947, "symmetry": "Bu (⊥ b)", "relative_intensity": 0, "raman_active": false, "kinetic_energy": "B 59%, O 41%", "motion": "stretches B–O"}, {"frequency_cm-1": 957, "symmetry": "Au (∥ b)", "relative_intensity": 67, "raman_active": false, "kinetic_energy": "B 65%, O 35%", "motion": "stretches B–O"}, {"frequency_cm-1": 960, "symmetry": "Ag", "relative_intensity": null, "raman_active": true, "kinetic_energy": "B 68%, O 32%", "motion": "stretches B–O"}, {"frequency_cm-1": 973, "symmetry": "Bg", "relative_intensity": null, "raman_active": true, "kinetic_energy": "B 51%, O 49%", "motion": "stretches B–O"}, {"frequency_cm-1": 973, "symmetry": "Bu (⊥ b)", "relative_intensity": 45, "raman_active": false, "kinetic_energy": "O 50%, B 50%", "motion": "stretches B–O"}, {"frequency_cm-1": 991, "symmetry": "Ag", "relative_intensity": null, "raman_active": true, "kinetic_energy": "O 62%, B 38%", "motion": "stretches B–O"}, {"frequency_cm-1": 1006, "symmetry": "Au (∥ b)", "relative_intensity": 31, "raman_active": false, "kinetic_energy": "O 63%, B 37%", "motion": "stretches B–O"}, {"frequency_cm-1": 1007, "symmetry": "Bu (⊥ b)", "relative_intensity": 80, "raman_active": false, "kinetic_energy": "B 60%, O 40%", "motion": "stretches B–O"}, {"frequency_cm-1": 1012, "symmetry": "Bg", "relative_intensity": null, "raman_active": true, "kinetic_energy": "B 73%, O 27%", "motion": "stretches B–O"}, {"frequency_cm-1": 1026, "symmetry": "Ag", "relative_intensity": null, "raman_active": true, "kinetic_energy": "B 83%, O 17%", "motion": "stretches B–O"}, {"frequency_cm-1": 1027, "symmetry": "Bu (⊥ b)", "relative_intensity": 3, "raman_active": false, "kinetic_energy": "B 85%", "motion": "stretches B–O"}, {"frequency_cm-1": 1030, "symmetry": "Au (∥ b)", "relative_intensity": 33, "raman_active": false, "kinetic_energy": "B 85%", "motion": "stretches B–O"}, {"frequency_cm-1": 1050, "symmetry": "Bg", "relative_intensity": null, "raman_active": true, "kinetic_energy": "B 76%, O 24%", "motion": "stretches B–O"}, {"frequency_cm-1": 1119, "symmetry": "Bu (⊥ b)", "relative_intensity": 14, "raman_active": false, "kinetic_energy": "O 54%, B 46%", "motion": "stretches B–O"}, {"frequency_cm-1": 1133, "symmetry": "Ag", "relative_intensity": null, "raman_active": true, "kinetic_energy": "O 52%, B 48%", "motion": "stretches B–O"}, {"frequency_cm-1": 1139, "symmetry": "Bg", "relative_intensity": null, "raman_active": true, "kinetic_energy": "B 57%, O 43%", "motion": "stretches B–O"}, {"frequency_cm-1": 1151, "symmetry": "Au (∥ b)", "relative_intensity": 0, "raman_active": false, "kinetic_energy": "B 53%, O 47%", "motion": "stretches B–O"}, {"frequency_cm-1": 1312, "symmetry": "Ag", "relative_intensity": null, "raman_active": true, "kinetic_energy": "B 76%, O 24%", "motion": "stretches B–O"}, {"frequency_cm-1": 1313, "symmetry": "Au (∥ b)", "relative_intensity": 11, "raman_active": false, "kinetic_energy": "B 76%, O 24%", "motion": "stretches B–O"}, {"frequency_cm-1": 1355, "symmetry": "Bu (⊥ b)", "relative_intensity": 100, "raman_active": false, "kinetic_energy": "B 72%, O 28%", "motion": "stretches B–O"}, {"frequency_cm-1": 1371, "symmetry": "Ag", "relative_intensity": null, "raman_active": true, "kinetic_energy": "B 71%, O 29%", "motion": "stretches B–O"}, {"frequency_cm-1": 1373, "symmetry": "Au (∥ b)", "relative_intensity": 22, "raman_active": false, "kinetic_energy": "B 71%, O 29%", "motion": "stretches B–O"}, {"frequency_cm-1": 1386, "symmetry": "Bg", "relative_intensity": null, "raman_active": true, "kinetic_energy": "B 70%, O 30%", "motion": "stretches B–O"}, {"frequency_cm-1": 1387, "symmetry": "Bu (⊥ b)", "relative_intensity": 35, "raman_active": false, "kinetic_energy": "B 70%, O 30%", "motion": "stretches B–O"}, {"frequency_cm-1": 1448, "symmetry": "Bg", "relative_intensity": null, "raman_active": true, "kinetic_energy": "B 69%, O 31%", "motion": "stretches B–O"}]}, "structure": {"cell": {"a": 4.425, "b": 6.735, "c": 14.001, "beta": 95.59}, "sites": [["Bi", "4e", 0.2206, 0.2017, 0.069], ["B", "4e", 0.1216, 0.081, 0.3599], ["B", "4e", 0.1726, 0.6899, 0.7476], ["B", "4e", 0.3436, 0.7409, 0.088], ["O", "4e", 0.0635, 0.1816, 0.2672], ["O", "4e", 0.158, 0.5632, 0.0936], ["O", "4e", 0.233, 0.6187, 0.8406], ["O", "4e", 0.2338, 0.6306, 0.506], ["O", "4e", 0.3413, 0.1891, 0.4273], ["O", "4e", 0.346, 0.6393, 0.6763]], "relaxed_in": "r²SCAN", "starting_structure": "a calculated one from the Materials Project"}, "ground_state": {"method": "r²SCAN", "program": "dft", "energy_above_hull_meV_per_atom": 6, "magnetic_order": "none"}, "notes_on_the_results": {"notes": ["The second strongest line, at 887 cm⁻¹, is 83% as strong as the strongest, so a small error could make them change places.", "The Born charges, as means over directions and each element's atoms, are 4.41 for Bi, 2.44 for B and −1.96 for O. A line's dipole needn't follow from the mean Born charges, since their principal values run from 0.82 to 3.51 for B and from −2.93 to −0.78 for O.", "The remaining notes are on the crystal's structure and ground state.", "The crystal lies 6 meV per atom above another structure of this formula, one from the Materials Project in space group Pca2_1.", "Without spin–orbit coupling, a wide gap in r²SCAN of an oxide of Bi is typically within about 10% of the measured edge of absorption."]}, "run_times": {"this_property": ["r²SCAN DFPT Γ-point phonons, permittivity and Born charges with their ground state (40 atoms, 30 k-points, further k-points of its own for the field's response): 2.2 min on 16 vCPUs (Intel Xeon)."]}}